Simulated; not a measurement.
{"formula": "C18H14BrNO", "space_group": "P2_1", "property": "relaxed structure and formation energy", "method": {"name": "r²SCAN+rVV10", "program": "dft", "known_error": "On molecular and organic crystals with hydrogen in our tests, none with a Hubbard U, it put 14 formation energies 0.1 eV per atom below their measured enthalpies, and made volumes 5% too small, on average. Its competing phases and elements may have used any of our builds. Put on one zero, their energies agreed within 0.13 meV per atom in nine of ten, but about one magnetic run in fifty ended in another state."}, "notes": ["DFT took every step of the relaxation. No distortion of lower symmetry was looked for, except any that an order of spins or orbitals brings, so the crystal may be unstable against one.", "The hull is built from a list of measured and predicted phases of these elements, in the same method. Most of those were relaxed by a learned potential and then loosely by DFT, which in a few left the potential's cell as it was.", "The formation energy leaves out zero-point energy, which matters with so much hydrogen.", "The cohesive energy is relative to free atoms, and not to free molecules.", "An organic compound can lie far above the hull and still keep, since its bonds change only over high barriers.", "The groups are judged by their atoms' distances, and leave out bonds to metals.", "A label such as C1 counts that element's sites, in the structure's order.", "The formation energy is relative to graphite, H₂ molecules, O₂ molecules, N₂ molecules and solid Br₂.", "Our list of phases has no other structure of this formula, so none was compared."], "caution": "Some of these results are doubtful; see the notes after them.", "values": {"formation_energy_eV_per_atom": -0.053, "energy_above_hull_meV_per_atom": 215, "cohesive_energy_eV_per_atom": 5.21, "band_gap_eV": 1.9, "gap_is_direct": false, "least_direct_gap_eV": 1.91, "density_g_per_cm3": 1.65, "volume_Å3_per_atom": 9.81, "magnetic_order": "none", "covalent_groups_of_non_metals_per_formula_unit": {"C18H14BrNO": 1}, "dimensions_of_bonding": 0, "is_polar": true, "nearest_neighbours_Å": {"H–O": 1.03, "C–H": 1.08, "C–N": 1.3, "C–O": 1.33, "C–C": 1.36, "C–Br": 1.89}, "neighbours": {"C1": "1 N at 1.39 Å and 2 C at 1.40 Å", "C2, C4, C5, C6, C9, C10, C11, C12 and C18": "1 H at 1.08 to 1.09 Å and 2 C at 1.36 to 1.42 Å (C–C–C 119 to 122°)", "C3": "2 C at 1.38 and 1.40 Å (122° apart) and 1 Br at 1.89 Å", "C7, C13, C14 and C16": "3 C at 1.40 to 1.50 Å", "C8": "1 H at 1.09 Å, 1 N at 1.30 Å and 1 C at 1.43 Å (N–C–C 121°)", "C15": "3 H at 1.09 Å and 1 C at 1.50 Å", "C17": "1 O at 1.33 Å and 2 C at 1.41 Å", "H1, H2, H3, H4, H5, H6, H8, H9, H10, H11, H12, H13 and H14": "1 C at 1.08 to 1.09 Å", "H7": "1 O at 1.03 Å, facing 1 N at 1.57 Å (O–H···N 150°)", "O": "1 H at 1.03 Å and 1 C at 1.33 Å", "N": "2 C at 1.30 and 1.39 Å (123° apart)", "Br": "1 C at 1.89 Å"}, "lowest_mixture_of_other_formulas": [{"formula": "C", "share_of_atoms": 0.457}, {"formula": "CH4", "space_group": "I-43m", "share_of_atoms": 0.286, "formation_energy_eV_per_atom": -0.258, "structure_is_from": "the Materials Project"}, {"formula": "NH4Br", "space_group": "P-43m", "share_of_atoms": 0.171, "formation_energy_eV_per_atom": -0.6, "structure_is_from": "the Materials Project"}, {"formula": "H2O", "space_group": "R-3", "share_of_atoms": 0.086, "formation_energy_eV_per_atom": -1.067, "structure_is_from": "the Materials Project"}], "energy_above_that_mixture_meV_per_atom": 215}, "structure": {"cell": {"a": 6.067, "b": 8.544, "c": 13.38, "beta": 98.04}, "sites": [["C", "2a", 0.0154, 0, 0.207], ["C", "2a", 0.0874, 0.2553, 0.4617], ["C", "2a", 0.111, 0.008, 0.1174], ["C", "2a", 0.1177, 0.8988, 0.282], ["C", "2a", 0.1502, 0.1566, 0.5418], ["C", "2a", 0.1501, 0.3693, 0.2991], ["C", "2a", 0.2175, 0.2696, 0.3826], ["C", "2a", 0.2774, 0.5852, 0.7073], ["C", "2a", 0.2701, 0.3808, 0.2205], ["C", "2a", 0.2956, 0.9204, 0.1024], ["C", "2a", 0.2997, 0.8088, 0.267], ["C", "2a", 0.3489, 0.0708, 0.5457], ["C", "2a", 0.3918, 0.8175, 0.1771], ["C", "2a", 0.4156, 0.179, 0.3845], ["C", "2a", 0.4123, 0.2201, 0.8405], ["C", "2a", 0.4623, 0.6867, 0.7], ["C", "2a", 0.4638, 0.2892, 0.2193], ["C", "2a", 0.4787, 0.0822, 0.4694], ["H", "2a", 0.065, 0.8231, 0.5424], ["H", "2a", -0.0037, 0.4348, 0.2973], ["H", "2a", 0.0574, 0.8942, 0.3544], ["H", "2a", 0.0474, 0.1453, 0.6015], ["H", "2a", 0.2164, 0.4548, 0.1559], ["H", "2a", 0.2356, 0.4981, 0.6481], ["H", "2a", 0.3012, 0.7231, 0.8497], ["H", "2a", 0.304, 0.2836, 0.8849], ["H", "2a", 0.3647, 0.9311, 0.0323], ["H", "2a", 0.3754, 0.7329, 0.3272], ["H", "2a", 0.3146, 0.1842, 0.7694], ["H", "2a", 0.4017, -0.0056, 0.6094], ["H", "2a", 0.3701, 0.5134, 0.5245], ["H", "2a", 0.4652, 0.1137, 0.8827], ["O", "2a", 0.4318, 0.8006, 0.861], ["N", "2a", 0.1665, 0.5944, 0.7832], ["Br", "2a", 0.0167, 0.6438, 0.9869]], "relaxed_in": "r²SCAN+rVV10", "before_relaxation": {"source": "a measured one from the Crystallography Open Database", "space_group": "P2_1", "cell": {"a": 6.137, "b": 8.979, "c": 13.355, "beta": 96.88}, "sites": [["C", "2a", 0.0171, 0, 0.2046], ["C", "2a", 0.1019, 0.2497, 0.4677], ["C", "2a", 0.1098, 0.0033, 0.1146], ["C", "2a", 0.1138, 0.9033, 0.2789], ["C", "2a", 0.1594, 0.1565, 0.5453], ["C", "2a", 0.1639, 0.3583, 0.3027], ["C", "2a", 0.2275, 0.2625, 0.3865], ["C", "2a", 0.2752, 0.586, 0.7084], ["C", "2a", 0.28, 0.369, 0.2238], ["C", "2a", 0.2873, 0.917, 0.0985], ["C", "2a", 0.2921, 0.8153, 0.2637], ["C", "2a", 0.3503, 0.0712, 0.5464], ["C", "2a", 0.3801, 0.8208, 0.1716], ["C", "2a", 0.419, 0.174, 0.3856], ["C", "2a", 0.4277, 0.2225, 0.8455], ["C", "2a", 0.4588, 0.6827, 0.7005], ["C", "2a", 0.4712, 0.2802, 0.2204], ["C", "2a", 0.4752, 0.08, 0.4687], ["H", "2a", 0.0242, 0.8072, 0.5323], ["H", "2a", 0.0375, 0.4154, 0.3027], ["H", "2a", 0.0567, 0.8978, 0.3402], ["H", "2a", 0.0731, 0.149, 0.5977], ["H", "2a", 0.2353, 0.4344, 0.1714], ["H", "2a", 0.2355, 0.5173, 0.6574], ["H", "2a", 0.2954, 0.7325, 0.854], ["H", "2a", 0.3057, 0.2835, 0.8583], ["H", "2a", 0.3453, 0.9238, 0.0374], ["H", "2a", 0.3537, 0.7524, 0.3148], ["H", "2a", 0.3871, 0.1628, 0.7865], ["H", "2a", 0.3924, 0.008, 0.6005], ["H", "2a", 0.3987, 0.5221, 0.5292], ["H", "2a", 0.4685, 0.1588, 0.9023], ["O", "2a", 0.4248, 0.7944, 0.8601], ["N", "2a", 0.1636, 0.5917, 0.7844], ["Br", "2a", 0.0135, 0.6314, 0.9902]]}}, "measured": ["Measured at an unlisted temperature: a = 6.137 Å, b = 8.979 Å, c = 13.355 Å and β = 96.88° (Elmali et al., Acta Crystallographica C, 1998; COD 2007540). The relaxed volume is 6.0% smaller. In the measured cell, the relaxed fractional coordinates put every atom but H within 0.12 Å of its measured place, and every H within 0.51 Å. A measured place of H is often rough, above all where it was found with X-rays, which hardly see H and put it too near the atom that it is bonded to."], "notes_on_the_results": {"notes": ["Its volume ends 6% smaller than in the measured structure from which it began. The calculation leaves out thermal and zero-point expansion.", "The strongest bonds, judged by their lengths, form separate C₁₈H₁₄ONBr groups, and the shortest contact between those is H–H at 2.29 Å. Between atoms other than H it is C–N at 3.14 Å.", "No moments survive from a start with parallel spins.", "The band gap is indirect, from Γ to the zone-boundary point k = (0, 0.5, 0.5). The least direct gap lies at a point near k = (0, 0.39, 0.5). Here k is in the reciprocal axes of the conventional cell.", "In our tests on crystals of molecules, so narrow a gap in r²SCAN+rVV10 was typically 25 to 40% narrower than HSE06's, which may itself be too narrow."]}, "run_times": {"relaxation_and_ground_state": ["The learned potential PET-MAD, first guess at the structure, which DFT may not use (70 atoms): 52 s on 4 vCPUs (AMD EPYC).", "r²SCAN+rVV10 single point, 2 runs (70 atoms, 16 k-points, spin-polarised): 30 to 39 s each on 16 vCPUs (Intel Xeon).", "r²SCAN+rVV10 relaxation, 6 runs (70 atoms): from 21 s (60 k-points, 2 steps) to 99 s (12 k-points, 18 steps) on 16 vCPUs, summing to 4.3 min.", "r²SCAN+rVV10 single point with band energies, 3 runs (70 atoms, 16 k-points): from 17 s (bands at 24 k-points) to 46 s (bands at 63 k-points) on 16 vCPUs (AMD EPYC), summing to 83 s.", "Together these used 1.9 vCPU-hours."]}}